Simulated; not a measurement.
{"formula": "BaF2", "space_group": "Pnma", "property": "surface energy and band edges", "of": {"face": "(1 0 0)", "termination": "F, with F at 0.75 Å and 2 Ba at 1.47 Å beneath it as cut"}, "method": {"name": "r²SCAN on a slab, with HSE06 for the band edges that are marked so", "program": "dft", "known_error": "In our tests on ten faces, ionisation energies were on average 0.4 eV off in HSE06 and 0.8 in r²SCAN, and up to 1.1 and 1.7 too low (MgO), and seven faces' affinities 0.3 and 0.4 eV off on average, and up to 0.9 and 1.2; the surface energy is untested."}, "notes": ["The band edges are the crystal's own, and leave out the face's states in the gap.", "The cut breaks 18.7 Ba–F (2.65 to 2.79 Å) bonds per nm², for the two new faces together.", "The slab is bare and stoichiometric. A learned potential (PET-OMat) chose its cut and starting positions, from which r²SCAN relaxed it, with its middle held. A reconstruction may have been missed.", "The remaining notes are on the crystal's structure and ground state.", "A real form can lie above another if it is made at high pressure or temperature. DFT can also misrank two forms, as r²SCAN puts rutile above anatase, and hcp Co above bcc.", "The gap of a halide in r²SCAN is typically 25 to 35% too narrow, by our tests."], "caution": "Some of these results are doubtful; see the notes after them.", "structure": {"cell": {"a": 6.692, "b": 4.042, "c": 7.929}, "sites": [["Ba", "4c", 0.2492, 0.25, 0.1161], ["F", "4c", 0.3578, 0.25, 0.4308], ["F", "4c", 0.4699, 0.25, 0.8305]], "relaxed_in": "r²SCAN", "starting_structure": "a calculated one from the Materials Project", "slab": {"atoms": 36, "thickness_A": 20.1, "surface_cell": {"a": 4.04, "b": 7.93, "gamma": 90.0}}}, "values": {"surface_energy_J_per_m2": 0.5, "ionisation_energy_eV": 7.88, "electron_affinity_eV": 0.13, "ionisation_energy_hse06_eV": 8.9, "electron_affinity_hse06_eV": -0.22, "gap_at_face_eV": 6.62, "filled_surface_states_above_valence_top_eV": 0.4, "empty_surface_states_below_conduction_bottom_eV": 0.73, "tensile_surface_stress_averaged_over_directions_N_per_m": 0.9, "outer_atoms_move_out_from_slab_middle_A": {"F": -0.43}}, "measured": ["Measured on BaF2 (Fm-3m): surface energy 0.28 J/m² (experimental).", "Measured on BaF2 (Fm-3m): surface energy 0.28 J/m² (single crystal, solid-vapour).", "Measured on BaF2 (phase not stated): surface energy 0.28 J/m² (78 K)."], "ground_state": {"method": "r²SCAN", "program": "dft", "energy_above_hull_meV_per_atom": 20, "magnetic_order": "none"}, "notes_on_the_results": {"notes": ["The lowest of the face's empty states lies only 0.86 eV under the vacuum level, and so may reach well outside the face.", "The gap is wider than any in our tests, so the band edges may be off by more than in those.", "The remaining notes are on the crystal's structure and ground state.", "The crystal lies 20 meV per atom above another structure of this formula, a measured one (COD 9009004) in space group Fm-3m."]}, "run_times": {"this_property": ["The learned potential PET-OMat, first guess at the structure, which DFT may not use (12 atoms): 8 s on 4 vCPUs (AMD EPYC).", "The learned potential PET-OMat, screening and relaxations of candidate slabs, 3 runs (at most 128 atoms): from 24 s (1 face) to 4.1 min (13 faces) on 16 vCPUs (AMD EPYC), summing to 5.1 min.", "r²SCAN relaxation in a fixed cell, 6 runs (cell with vacuum): from 7 s (24 atoms, 12 k-points, 6 steps) to 30 s (60 atoms, 6 k-points, 5 steps) on 16 vCPUs, summing to 1.7 min.", "r²SCAN single point, 3 runs (cell with vacuum): from 7 s (36 atoms, 9 k-points) to 12 s (60 atoms, 9 k-points) on 16 vCPUs (AMD EPYC), summing to 26 s.", "r²SCAN single point, 9 runs: from 7 s (12 atoms, 60 k-points) to 79 s (36 atoms, 15 k-points, cell with vacuum) on 4 vCPUs (Intel Xeon), summing to 4.5 min.", "r²SCAN single point with band energies, 3 runs (cell with vacuum): from 42 s (36 atoms, 15 k-points, bands at 26 k-points) to 72 s (60 atoms, 9 k-points, bands at 16 k-points) on 16 vCPUs (Intel Xeon), summing to 2.9 min.", "r²SCAN single point with band energies (12 atoms, 45 k-points, bands at 1 k-point): 5 s on 4 vCPUs (Intel Xeon).", "HSE06 single point (12 atoms, 45 k-points): 10 s on 16 vCPUs (AMD EPYC).", "HSE06 single point, 3 runs (cell with vacuum): from 15 s (24 atoms, 6 k-points) to 46 s (36 atoms, 4 k-points) on 16 vCPUs, summing to 88 s.", "Together these used 3.5 vCPU-hours.", "These runs were for 3 cuts of its faces together."]}}